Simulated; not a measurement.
{"formula": "CaYAsS", "space_group": "R3m", "property": "refractive index and optical absorption", "method": {"name": "r²SCAN by independent particles, moved to HSE06's gap, without excitons, local fields, phonons or spin–orbit coupling", "program": "dft", "known_error": "In our tests on 54 crystals with direct gaps over 1.2 eV, it missed the refractive index measured below the gap by 3% on average, while Abbe numbers were about a quarter too high, and absorption near the edge was often only half the measured."}, "notes": ["Coordinates of k are in the reciprocal axes of the conventional cell."], "caution": "Some of these results are doubtful; see the notes after them.", "structure": {"cell": {"a": 4.091, "c": 20.085}, "sites": [["Ca", "3a", 0, 0, 0], ["Y", "3a", 0, 0, 0.4978], ["As", "3a", 0, 0, 0.7533], ["S", "3a", 0, 0, 0.2468]], "relaxed_in": "r²SCAN", "starting_structure": "a calculated one from the Alexandria database"}, "values": {"refractive_index_at_long_wavelengths": 2.81, "electronic_permittivity": 7.92, "refractive_index_at_589_nm": 3.4, "refractive_index_at_589_nm_by_polarisation": {"across c": 3.46, "along c": 3.32}, "birefringence_at_long_wavelengths": 0.128, "birefringence_at_589_nm": 0.142, "abbe_number": null, "onset_of_direct_absorption_at_1_per_μm_eV": 1.8, "onset_above_band_gap_eV": 0.8, "onset_of_direct_absorption_at_10_per_μm_eV": 2.17, "direct_absorption_at_589_nm_per_μm": 8.7, "efficiency_of_an_ideal_solar_cell_0.5_μm_thick_by_direct_absorption_percent": 12.2}, "ground_state": {"method": "r²SCAN", "program": "dft", "energy_above_hull_meV_per_atom": 86, "magnetic_order": "none"}, "notes_on_the_results": {"notes": ["Every transition is moved up by 0.37 eV, which makes the least direct gap 1.80 eV, as in HSE06. The band gap in HSE06 is 0.99 eV, and without phonons nothing is absorbed between the two.", "The transition across r²SCAN's least direct gap, at the zone-boundary point k = (0, 0.5, 1), is allowed: its Kane energy 2|p|²/m is 1.40 eV, as a mean over polarisations (2.1 across c and 0.00 along c).", "Some polarisation reaches 1 per μm at 1.80 eV, and at 2.14 eV all of them do, a spread of 0.34 eV. By axis, it is first reached at 1.80 eV across c and 2.14 eV along c.", "Up to 9 eV, the mean ε₂, smoothed by 0.1 eV, has peaks of 8.2 at 3.1 eV, 8.2 at 5.2 eV and 7.8 at 7.3 eV.", "Light of 589 nm lies above the direct gap, so the index there is the real part of a complex one, which we haven't tested and which can change fast with the wavelength. The mean index doesn't rise from 656 nm to 486, where it is 3.43 and 3.35, so it has no Abbe number.", "Sunlight (AM1.5G) offers 48.8 mA/cm² above the band gap of 0.99 eV, of which a film 500 nm thick on a mirror, with no reflection at its front, absorbs 19.6 by direct transitions. With only the radiative loss of a perfect absorber with that gap, a film's efficiency would be 12.2%. With so indirect a gap a real film also absorbs with a phonon's help, as silicon does, and could be far more efficient.", "Spin–orbit coupling, which is left out, narrows the band gap by 0.08 eV, and may move the onsets by as much.", "The onsets share the error of HSE06's gap. In our tests on 27 semiconductors to which it gave under 1 eV, HSE06 missed the measured gap by 0.2 eV on average.", "The remaining notes are on the crystal's structure and ground state.", "At its size, the gap in r²SCAN is typically 20 to 40% too narrow, by our tests, and can be under half the real one."]}, "run_times": {"this_property": ["HSE06 single point with band energies (4 atoms, 196 k-points, bands at 1 k-point): 13 s on 16 vCPUs (AMD EPYC).", "r²SCAN single point with independent-particle optics (4 atoms, 392 k-points, 50 bands, k·p interpolation between the k-points): 28 s on 4 vCPUs (AMD EPYC).", "r²SCAN single point with independent-particle optics (4 atoms, 392 k-points, 1 k-point for the optics, 17 empty bands): 9 s on 4 vCPUs (AMD EPYC).", "Together these used 5.9 vCPU-minutes."]}}